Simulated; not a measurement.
{"formula": "Tl2HgUS4", "space_group": "P2/m", "property": "band gap", "method": {"name": "HSE06, without phonons or spin–orbit coupling, but for the values that name the coupling", "program": "dft", "known_error": "In our three tests on gaps that end in an empty f level, HSE06 without spin–orbit coupling lay 0 to 1.1 eV above the measured optical gap."}, "notes": ["The change that spin–orbit coupling makes to the gap is from HSE06 made self-consistent with it.", "Coordinates of k are in the reciprocal axes of the conventional cell.", "The remaining notes are on the crystal's structure and ground state.", "The ground state's two gaps alone don't show whether spin–orbit coupling has inverted the bands."], "structure": {"cell": {"a": 7.632, "b": 3.99, "c": 7.719, "beta": 89.47}, "sites": [["Tl", "1a", 0, 0, 0], ["Tl", "1h", 0.5, 0.5, 0.5], ["Hg", "1c", 0, 0, 0.5], ["U", "1e", 0.5, 0.5, 0], ["S", "2m", 0.3677, 0, 0.8187], ["S", "2n", 0.2423, 0.5, 0.1861]], "relaxed_in": "r²SCAN+rVV10", "starting_structure": "a calculated one from the Alexandria database"}, "values": {"band_gap_eV": 1.25, "gap_type": "direct", "valence_top_at": "zone-boundary point k = (0.5, 0.5, 0)", "conduction_bottom_at": "zone-boundary point k = (0.5, 0.5, 0)", "least_direct_gap_eV": 1.25, "band_gap_with_spin_orbit_eV": 0.99, "least_direct_gap_with_spin_orbit_eV": 0.99}, "ground_state": {"method": "r²SCAN+rVV10", "program": "dft", "energy_above_hull_meV_per_atom": 187, "band_gap_eV": 0.59, "band_gap_with_spin_orbit_eV": 0.3, "magnetic_order": "none"}, "run_times": {"this_property": ["HSE06 single point with band energies, 3 runs (8 atoms): from 97 s (30 k-points, bands at 8 k-points) to 4.6 min (72 k-points, bands at 6 k-points) on 16 vCPUs (Intel Xeon), summing to 8.3 min.", "HSE06+SOC single point with band energies, 2 runs (8 atoms, 45 k-points): 11 min (bands at 1 k-point) and 16 min (bands at 7 k-points) on 16 vCPUs (Intel Xeon).", "Together these used 9.2 vCPU-hours."]}}